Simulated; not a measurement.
{"formula": "Ba2MnO3", "space_group": "C2/c", "property": "effective masses", "method": {"name": "r²SCAN+U without spin–orbit coupling or phonons, as the bare bands' conductivity masses, averaged over each edge's carriers at 300 K", "program": "The DFT code and BoltzTraP2 26.3.1"}, "notes": ["A carrier's mass is the harmonic mean over directions.", "The distance to the next band is the least at one k-point, among the states within 0.1 eV of the edge.", "The moments are held in their order, which a real crystal may have lost at 300 K. Another order, even of nearly the same energy, can halve or double a heavy mass.", "Values are capped at 50 mₑ. A heavier mass is only rough, and the interpolation's noise can make it far too light.", "These masses can depend strongly on the U, and with the same U two codes differed by a quarter in one of our tests. Real carriers in such a crystal may hop as small polarons, which are left out.", "Coordinates of k are in the reciprocal axes of the conventional cell.", "The remaining notes are on the crystal's structure and ground state.", "A measured crystal that otherwise matches it is reported with a distortion to a lower symmetry, which the calculated one lacks.", "In our tests on oxides of divalent Mn or Ni, the gap in r²SCAN with a U was mostly too narrow, by up to 1.8 eV.", "r²SCAN+U can choose the wrong magnetic order, or give one to a crystal that really has none."], "caution": "Some of these results are doubtful; see the notes after them.", "structure": {"cell": {"a": 5.825, "b": 11.6, "c": 12.696, "beta": 93.76}, "sites": [["Ba", "8f", 0.2292, 0.2056, 0.3498], ["Ba", "8f", 0.2353, 0.1052, 0.9262], ["Mn", "8f", 0.2156, 0.4967, 0.8323], ["O", "4e", 0, 0.005, 0.25], ["O", "4e", 0, 0.3929, 0.25], ["O", "8f", 0.1842, 0.3268, 0.8683], ["O", "8f", 0.2276, 0.0979, 0.5357]], "relaxed_in": "r²SCAN+U (U = 1.7 eV on Mn)", "starting_structure": "a measured one from the Crystallography Open Database"}, "values": {"electron_mass_mₑ": 1.5, "electron_masses_by_direction_mₑ": {"along a": 0.97, "along b": 1.1, "normal to the ab plane": 13}, "electron_density_of_states_mass_mₑ": 3.5, "effective_density_of_conduction_states_at_300_K_per_cm3": 1.6e+20, "conduction_bottom_at": "zone-boundary point k = (0, 1, 0)", "distance_to_the_next_conduction_band_of_its_spin_eV": 0.0, "hole_mass_mₑ": 29, "hole_masses_by_direction_mₑ": {"at 13° from the normal to the ab plane": 17, "along b": 40, "at 13° from a": "over 50"}, "hole_density_of_states_mass_mₑ": 15, "effective_density_of_valence_states_at_300_K_per_cm3": 1.5e+21, "valence_top_at": "near k = (0.43, 0.05, −0.12)", "distance_to_the_next_valence_band_of_its_spin_eV": 0.0}, "ground_state": {"method": "r²SCAN+U", "program": "dft", "energy_above_hull_meV_per_atom": 0, "magnetic_order": "antiferromagnetic"}, "notes_on_the_results": {"notes": ["Two bands of one spin meet at the conduction bottom.", "Holes, whose edge lies at a point near k = (0.43, 0.05, −0.12): 17.0 mₑ at 13° from the normal to the ab plane, 40.0 along b and 51 at 13° from a, with a harmonic mean of 29.1. Their density-of-states mass, with all bands and valleys, is 15.3 mₑ. At the edge's own wavevector, the next band of its spin lies 0.10 eV lower. Among the states within 0.1 eV of the edge, that vertical distance falls to zero.", "HSE06 puts the conduction bottom at Γ, so the electrons' masses may differ from these.", "The remaining notes are on the crystal's structure and ground state.", "The crystal's relaxation began in space group Cc with 24 atoms in the primitive cell, and ended within 0.03 Å of the higher symmetry of space group C2/c."], "on_the_method": {"known_error": "We have no test on magnets or on bands as narrow as its holes', whose masses depend strongly on the functional and the U, and whose real carriers often hop as small polarons."}}, "run_times": {"this_property": ["r²SCAN+U single point with band energies, 6 runs (24 atoms, 120 k-points, spin-polarised): from 49 s (bands at 2 k-points) to 3.8 min (bands at 320 k-points) on 16 vCPUs (AMD EPYC), summing to 14 min.", "BoltzTraP2, band interpolation and Boltzmann transport (24 atoms, 16 bands, 493 irreducible k-points): 9 s on 4 vCPUs (AMD EPYC).", "Together these used 3.6 vCPU-hours."]}}